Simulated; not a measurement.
{"formula": "Ba2PtGe", "space_group": "Amm2", "property": "plasma frequency and Fermi velocity", "method": {"name": "r²SCAN", "program": "The DFT code and BoltzTraP2 26.3.1", "known_error": "In our tests on 28 metals, its plasma frequencies missed the measured ones by 13% in the median and were mostly too high, most of all in the magnets Fe and FeSn, at 1.7 and 2.6 times the measured."}, "notes": ["BoltzTraP2 interpolated the bands from 1808 irreducible k-points. The sums over the Fermi surface are at 300 K, without spin–orbit coupling. The plasma frequency is Drude's, unscreened. All electrons are taken to have one mean free path λ, which isn't calculated. Correlations that make electrons heavier are left out."], "structure": {"cell": {"a": 4.64, "b": 5.045, "c": 10.918}, "sites": [["Ba", "2a", 0, 0, 0], ["Ba", "2b", 0.5, 0, 0.2962], ["Pt", "2a", 0, 0, 0.6957], ["Ge", "2b", 0.5, 0, 0.6082]], "relaxed_in": "r²SCAN", "starting_structure": "a calculated one from the Alexandria database"}, "values": {"plasma_frequency_eV": 2.23, "rms_fermi_velocity_1e5_m_per_s": 3.86, "resistivity_times_mean_free_path_1e-16_ohm_m2": 42.5, "lowest_plasma_frequency_eV": 1.09, "highest_plasma_frequency_eV": 3.24, "resistivity_times_mean_free_path_along_best_axis_1e-16_ohm_m2": 23.1, "resistivity_times_mean_free_path_along_worst_axis_1e-16_ohm_m2": 136}, "ground_state": {"method": "r²SCAN", "program": "dft", "energy_above_hull_meV_per_atom": 60, "magnetic_order": "none"}, "notes_on_the_results": {"notes": ["The plasma frequency is 3.24 eV along a, 1.81 along b and 1.09 along c, with a root mean square of 2.23. On their own k-mesh, these sums have 0.41 states per eV and atom at the Fermi level.", "The resistivity times λ is 23.1 × 10⁻¹⁶ Ω m² along a, 50.2 along b and 136 along c, with a harmonic mean of 42.5."]}, "run_times": {"this_property": ["r²SCAN single point with band energies, 5 runs (4 atoms, 360 k-points): from 15 s (bands at 117 k-points) to 61 s (bands at 320 k-points) on 4 vCPUs, summing to 2.7 min.", "r²SCAN single point with band energies, 2 runs (4 atoms, 360 k-points): 23 s (bands at 682 k-points) and 62 s (bands at 1,808 k-points) on 16 vCPUs (Intel Xeon).", "BoltzTraP2, band interpolation and Boltzmann transport, 4 runs (4 atoms, 4 bands): from 3 s (117 irreducible k-points) to 14 s (1,808 irreducible k-points) on 4 vCPUs (Intel Xeon), summing to 24 s.", "Together these used 35 vCPU-minutes."]}}